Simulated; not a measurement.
{"formula": "SiC", "space_group": "P6_3mc", "property": "point defect", "of": {"defect": "Be on C's site", "site": ["C", "2a", 0, 0, 0.1874]}, "method": {"name": "HSE06 supercell at one k-point, with the atoms relaxed from where r²SCAN left them after a search in PBEsol, and corrected for its size, with r²SCAN's changes of energy in a larger supercell of 184 atoms", "program": "VASP 6.6.1, with our DFT code for the band gap and the permittivities, and pydefect 0.10.1 for the correction", "known_error": "This sort of defect wasn't checked systematically, but donors' levels deeper than 0.1 eV were 0.3 eV from measured ones on average, and anion vacancies' 0.5 eV; those tests had no larger supercell and no relaxation in the hybrid. This method failed a later check on impurities of many sorts, though it would have passed without the cases in Ge. It missed 11 of 52 measured levels, and we allowed at most a fifth. With each missed one put at a band edge, it was off by 17% of the gap on average, and a guess of mid-gap by 24%. That leaves out 54 more, which it hadn't settled or hadn't been run for. Of the 33 in hosts other than Ge it missed 2, and was off by 9%, against that guess's 24%."}, "notes": ["VASP then relaxed the perfect cell and eight of the defect's structures in HSE06, on the same lattice. The perfect cell's atoms hardly moved. The valence-band top is the perfect cell's highest level, moved by r²SCAN's step from its k-point to the true top, and the gap of 3.1 eV is HSE06's by our DFT code.", "No charge more positive than +4 was calculated, though it may reach one, so a level may be missing. Each charge's spin was chosen at a k-point that splits degenerate levels, and in PBEsol unless another came close there, so a higher one may be the true one. Only the nearest neighbours are listed, so longer bonds may be left out. An element's sites are numbered in the order in which the structure lists them.", "The remaining notes are on the crystal's structure and ground state.", "A crystal with this formula and space group has been made, but this one began from another, predicted structure, and needn't have the same arrangement of atoms.", "The gap in r²SCAN is typically 20 to 30% too narrow, by our tests."], "caution": "Some of these results are doubtful; see the notes after them.", "values": {"host_band_gap_eV": 3.14, "stable_charges": [4, 3, 2, 0, -1, -2], "further_charges_may_be_stable": true, "transition_levels": [{"charges": "+4/+3", "above_valence_band_eV": 0.75, "below_conduction_band_eV": 2.4}, {"charges": "+3/+2", "above_valence_band_eV": 0.87, "below_conduction_band_eV": 2.27}, {"charges": "+2/0", "above_valence_band_eV": 1.11, "below_conduction_band_eV": 2.04}, {"charges": "0/-1", "above_valence_band_eV": 1.7, "below_conduction_band_eV": 1.44}, {"charges": "-1/-2", "above_valence_band_eV": 2.25, "below_conduction_band_eV": 0.89}], "capture_of_a_carrier": {"charge_before": -1, "captures": "hole", "zero_phonon_line_eV": 1.7, "relaxation_energy_eV": 0.4, "mean_phonon_energy_meV": 83, "huang_rhys_factor": 4.8, "classical_barrier_to_nonradiative_capture_eV": 1.06, "emission_peak_if_radiative_eV": 1.3, "emission_width_at_300_K_eV": 0.45}}, "measured": ["Measured on SiC (phase not stated): defect level above the valence band 0.42 eV (for Be, acceptor, first of two levels, simplified model analysis, Hall measurements).", "Measured on SiC (phase not stated): defect level above the valence band 0.6 eV (for Be, acceptor, simplified-model analysis, Hall measurements).", "Measured on SiC (phase not stated): defect level above the valence band 0.42 eV (for Be, Hall mobility, acceptor, one of two levels of double acceptor, simplified analysis, Hall measurements).", "Measured on SiC (6H, P63mc): defect level above the valence band 0.6 eV (for Be, acceptor).", "Measured on SiC (6H, P63mc): defect level above the valence band 320 meV, or 0.32 eV (for Be, acceptor).", "Measured on SiC (6H, P63mc): defect level above the valence band 0.4 eV (for Be, acceptor, one of several levels listed).", "Measured on SiC (6H, P63mc): defect level above the valence band 0.6 eV (for Be, acceptor, second level, thermal ionisation)."], "structure": {"cell": {"a": 3.078, "c": 10.076}, "sites": [["Si", "2a", 0, 0, 0], ["Si", "2b", "1/3", "2/3", 0.2501], ["C", "2a", 0, 0, 0.1874], ["C", "2b", "1/3", "2/3", 0.4381]], "relaxed_in": "r²SCAN", "starting_structure": "a calculated one from the Alexandria database"}, "ground_state": {"method": "r²SCAN", "program": "our DFT code", "energy_above_hull_meV_per_atom": 0, "magnetic_order": "none"}, "notes_on_the_results": {"notes": ["Charges from +4 to −2 were calculated, in a supercell of 96 atoms whose images lie 10.1 Å apart. There, at one mean-value k-point, away from Γ, VASP relaxed 71 defect structures with PBEsol, and then, with r²SCAN, the best at each charge that the defect held. A relaxation stops, often at its first step in the second functional, once it is predicted to gain under 4 meV more in the first or 8 meV in the second, and that gain is counted. One that runs out of steps may have up to 50 meV left. The size correction (after Kumagai and Oba) uses a static permittivity of 9.8 to 10.4 by axis. Each of two sites of C had its own search through the charges. The numbers here are for the site C1, on which the defect costs least in r²SCAN, to within 0.05 eV, at a charge of 0.", "With r²SCAN, VASP also relaxed the states that are stable or nearly so in a larger supercell, of 184 atoms whose images lie 13.0 Å apart, and corrected them likewise. That changed their energies by −0.14 eV at +4, −0.01 eV at +3, +0.12 eV at +2, +0.02 eV at +1, −0.01 eV at 0, +0.01 eV at −1 and −0.05 eV at −2. HSE06 wasn't run in that cell, and its energies at those charges are given the same changes. A still larger cell might move a level by up to as much again, either way.", "As the Fermi level rises through the gap, the defect's charge goes from +4 to +3, then +2, then 0, then −1, then −2. (+4/+3) lies 0.75 eV above the valence-band top and 2.40 eV below the conduction-band bottom. (+3/+2) lies 0.87 eV above the valence-band top and 2.27 eV below the conduction-band bottom. (+2/0) lies 1.11 eV above the valence-band top and 2.04 eV below the conduction-band bottom. It takes more than one electron at once (negative U), and there the charge +1 lies 0.16 eV higher. (0/−1) lies 1.70 eV above the valence-band top and 1.44 eV below the conduction-band bottom. (−1/−2) lies 2.25 eV above the valence-band top and 0.89 eV below the conduction-band bottom.", "Counting from the valence-band top, the study from r²SCAN's energies, in the same gap, has (+4/+3) at 0.76 eV; (+3/+2) at 1.00 eV; (+2/0) at 1.11 eV; (0/−1) at 1.82 eV; (−1/−2) at 2.42 eV.", "At a charge of −2, it has 4 Si at 1.95 Å, where C had 4 Si at 1.89 Å. At a charge of −1, with one unpaired electron and 63% of the atoms' spin on one Be and two Si, it has 4 Si at 1.97 to 2.02 Å, where C had 4 Si at 1.89 Å. At a charge of 0, with two unpaired electrons and 33% of the atoms' spin on one Be, it has 4 Si at 1.98 to 2.08 Å, where C had 4 Si at 1.89 Å. At a charge of +2, it has 3 C at 1.83 Å and 2 Si at 2.21 Å, where C had 4 Si at 1.89 Å (of which 2 Si are now 2.46 to 3.72 Å away), and lies 1.9 Å off the site. At a charge of +3, with one unpaired electron and 35% of the atoms' spin on one Si, it has 3 C at 1.83 Å, where C had 4 Si at 1.89 Å (of which 4 Si are now 2.28 to 3.92 Å away), and lies 1.9 Å off the site.", "The defect's own relaxation in HSE06 gained 0.01 eV at +4, 0.01 eV at +3, 0.00 eV at +2, 0.01 eV at +1, 0.00 eV at 0, 0.01 eV at −1 and 0.00 eV at −2.", "At a charge of −1 the defect can capture a hole from the valence-band top, which frees 1.70 eV. The atoms then move, by 0.9 amu^½ Å in mass-weighted distance, and give 0.40 eV to phonons, so the emission peaks at 1.30 eV. Of that relaxation, 0.10 eV is the correction for the cell's size, mostly for the ions' polarisation beyond it. The motion and its forces are only those within the cell. By the forces that set off that motion, the phonons' mean energy is 83 meV, and so the Huang–Rhys factor is 4.8. That makes the band 0.43 eV wide at half its height in the cold, and 0.45 eV at 300 K. The two states' parabolas cross 1.1 eV up, which is the classical barrier to capture without light. Any error in HSE06's gap passes into these energies. Stiff modes rule the phonons' mean energy, so the Huang–Rhys factor is a lower bound. In our one test, HSE06 put the emission of C in GaN 0.6 eV too low.", "The levels on the other site are only for information, and are from r²SCAN's energies in the first supercell, counted from HSE06's valence-band top. On C2 it costs 0.05 eV more in mid-gap, and has (+4/+3) at 0.65 eV; (+3/+2) at 1.00 eV; (+2/+1) at 1.01 eV; (+1/0) at 1.17 eV; (0/−1) at 1.83 eV; (−1/−2) at 2.55 eV.", "The charge +3 is stable by only 0.06 eV, which is within this method's error, so it may not be stable at all. HSE06 often makes so wide a gap too narrow, by a few tenths of an eV or, in the widest, by over 2 eV, so levels may lie further from one edge or both than is given, and one just inside the true gap may be missed.", "The functionals r²SCAN, HSE06 and DD-RSH-CAM agree that this defect can turn positive (a donor level) or negative (an acceptor level), and that it is stable at a charge of +4, +3, +2, 0, −1 and −2. A level counts here however deep it is, and needn't dope the crystal. Further charges may be stable in each. Of the levels that can be compared, (−1/−2) differs most: r²SCAN, HSE06 and DD-RSH-CAM put it 77%, 72% and 71% of the way up their gaps, and differ by 6% of the gap. These results aren't independent: each hybrid starts from r²SCAN's structures and spins and tries no other charge, and r²SCAN takes HSE06's band edges.", "Across a series of dopants on C's site in this crystal, r²SCAN, HSE06 and DD-RSH-CAM mostly agree on the trend of the levels that all three give as values. Among 26 dopants, 612 pairs of those levels have the same charges and lie at least 5% of the gap apart in some functional, and all three put 551 of these pairs in the same order. That leaves out any level that one of them doesn't settle, on which they may agree less. On whether a dopant can turn positive, negative, both or neither anywhere in the gap, they agree for 20 of the 24 whose stable charges all three give."]}, "run_times": {"this_property": ["Our DFT code, r²SCAN single point (8 atoms, 192 k-points): 10 s on 4 vCPUs (Intel Xeon).", "Our DFT code, HSE06 single point with band energies (8 atoms, 192 k-points, bands at 2 k-points): 10 s on 16 vCPUs (Intel Xeon).", "Our DFT code, r²SCAN single point with band energies (8 atoms, 300 k-points, bands at 4 k-points): 7 s on 4 vCPUs (Intel Xeon).", "Our DFT code, r²SCAN DFPT Γ-point phonons, permittivity and Born charges with their ground state (8 atoms, 192 k-points, further k-points of its own for the field's response): 13 s on 16 vCPUs (Intel Xeon).", "pydefect, finite-size charge corrections, 94 runs: 2 to 7 s each on 4 vCPUs, summing to 4.0 min.", "Its runs, timed or not, include those on the perfect crystal, and the semilocal search for the defect's structures."]}}